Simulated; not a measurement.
{"formula": "NaAuF4", "space_group": "I4/mcm", "property": "Seebeck coefficient against doping and temperature", "of": {"carriers": "electrons"}, "method": {"name": "Boltzmann equation at a constant relaxation time, on HSE06's bands with spin–orbit coupling, as our own script fitted them to its levels and r²SCAN's", "program": "The DFT code and BoltzTraP2 26.3.1", "known_error": "In our only tests with gaps over 1 eV in r²SCAN, on three oxides and TiCoSb, whose gaps reach 2.2 eV, it fell short of all 14 measured coefficients, typically by a third."}, "notes": ["BoltzTraP2 interpolated the bands from 152 k-points that symmetry leaves distinct, and misses further points near the edges by about 1 meV.", "Each mass is that of one parabolic band with as many electrons and the same conductivity or Seebeck coefficient.", "The values without an axis are for grains of all orientations side by side.", "While one sign of carrier conducts, the coefficient depends on how the relaxation time changes with energy, and not on its length. The second set of values has scattering in proportion to the density of states, which in doped crystals missed measurements by more, nearly always falling short, and sometimes had the wrong sign.", "Doping only moves the Fermi level in the static crystal's bands, which is crude at 10²¹ per cm³. Phonon drag and polarons are left out, and whether the crystal can be so doped or so heated isn't calculated.", "The remaining notes are on the crystal's structure and ground state.", "In our tests on compounds of Rh, Ir, Pd, Pt or Au with oxygen or a halogen, the gap in r²SCAN was typically 30 to 50% narrower than HSE06's, which may itself be too wide."], "caution": "Some of these results are doubtful; see the notes after them.", "structure": {"cell": {"a": 5.614, "c": 10.438}, "sites": [["Na", "4a", 0, 0, 0.25], ["Au", "4d", 0, 0.5, 0], ["F", "16l", 0.1736, 0.6736, 0.1305]], "relaxed_in": "r²SCAN", "starting_structure": "a measured one from the Crystallography Open Database"}, "values": {"net_doping_per_cm3": [1e+18, 1e+19, 1e+20, 1e+21], "seebeck_coefficient_microvolt_per_K": {"300 K": [-747, -549, -351, -157], "600 K": [-808, -610, -412, -214], "900 K": [-837, -638, -440, -241]}, "seebeck_coefficient_with_scattering_by_density_of_states_microvolt_per_K": {"300 K": [-718, -520, -323, -134], "600 K": [-782, -584, -385, -189], "900 K": [-818, -619, -421, -223]}, "seebeck_coefficient_by_axis_microvolt_per_K": {"a": {"300 K": [-746, -548, -350, -158], "600 K": [-815, -617, -418, -222], "900 K": [-845, -646, -448, -250]}, "c": {"300 K": [-748, -550, -351, -157], "600 K": [-805, -607, -408, -210], "900 K": [-833, -634, -436, -236]}}, "conductivity_over_relaxation_time_1e18_per_ohm_m_s": {"300 K": [0.01, 0.1, 0.99, 9.4], "600 K": [0.0081, 0.081, 0.8, 7.7], "900 K": [0.0065, 0.065, 0.65, 6.2]}, "conductivity_over_relaxation_time_by_axis_1e18_per_ohm_m_s": {"a": {"300 K": [0.0046, 0.046, 0.46, 4.3], "600 K": [0.0038, 0.038, 0.38, 3.6], "900 K": [0.0032, 0.032, 0.32, 3.0]}, "c": {"300 K": [0.021, 0.21, 2.1, 20], "600 K": [0.017, 0.17, 1.7, 16], "900 K": [0.013, 0.13, 1.3, 12]}}, "fermi_level_above_the_conduction_band_bottom_eV": {"300 K": [-0.17, -0.11, -0.04, 0.03], "600 K": [-0.38, -0.26, -0.14, -0.01], "900 K": [-0.62, -0.44, -0.26, -0.07]}, "conductivity_mass_in_electron_masses": {"300 K": [2.8, 2.8, 2.8, 3.0], "600 K": [3.5, 3.5, 3.5, 3.7], "900 K": [4.3, 4.3, 4.4, 4.6]}, "seebeck_mass_in_electron_masses": {"300 K": [7.2, 7.1, 7.1, 6.5], "600 K": [5.7, 5.7, 5.7, 5.4], "900 K": [4.8, 4.7, 4.7, 4.5]}, "highest_power_factor_over_relaxation_time_1e10_W_per_m_K2_s": {"300 K": 23, "600 K": 35, "900 K": 36}, "doping_at_that_power_factor_per_cm3": {"300 K": 9e+20, "600 K": 1e+21, "900 K": 1e+21}, "seebeck_coefficient_at_that_power_factor_microvolt_per_K": {"300 K": -170, "600 K": -214, "900 K": -241}, "gap_of_these_bands_eV": 4.22}, "ground_state": {"method": "r²SCAN", "program": "dft", "energy_above_hull_meV_per_atom": 0, "magnetic_order": "none"}, "notes_on_the_results": {"notes": ["The bands are r²SCAN's, corrected by a fit to HSE06's own levels at 36 k-points. Near the edges the fit misses a point that is left out of it by about 4 meV, on average.", "The bands have a gap of 4.22 eV, against a gap of 2.55 eV in r²SCAN with spin–orbit coupling.", "Within 0.3 eV of their bottom, the conduction bands have minima at Γ (one valley), at the zone-boundary point k = (0.5, 0.5, 0) (2 valleys) and at Γ (one valley, 0.07 eV higher). Here k is in the reciprocal axes of the conventional cell. Valleys with a barrier of under 15 meV between them count as one.", "The highest power factor is sought among the dopings of 10¹⁷ to 10²¹ per cm³ that give the coefficient the carriers' own sign, and leave the Fermi level within 0.5 eV of the gap. At 600 and 900 K it is still rising at one of those limits.", "The remaining notes are on the crystal's structure and ground state.", "Learned potentials relaxed some other structures of this formula and put them higher, and DFT didn't calculate them, so one may still be lower."]}, "run_times": {"this_property": ["r²SCAN+SOC single point with band energies, 3 runs (12 atoms, 75 k-points): from 10 s (bands at 30 k-points) to 45 s (bands at 132 k-points) on 16 vCPUs (Intel Xeon), summing to 72 s.", "r²SCAN+SOC single point with band energies (12 atoms, 75 k-points, bands at 6 k-points): 20 s on 4 vCPUs (Intel Xeon).", "Gaussian-process model of a hybrid's correction to the bands, 3 runs: 1 to 2 s each on 4 vCPUs (AMD EPYC), summing to 4 s.", "HSE06+SOC single point with band energies, 2 runs (12 atoms, 3×3×3 k-mesh, light settings): 58 s (bands at 18 k-points) and 86 s (bands at 12 k-points) on 16 vCPUs (Intel Xeon).", "BoltzTraP2, band interpolation and Boltzmann transport (12 atoms, 8 bands, 152 irreducible k-points): 4 s on 4 vCPUs (AMD EPYC).", "BoltzTraP2, band interpolation and search for valleys (12 atoms, 8 bands, 152 irreducible k-points): 2 s on 4 vCPUs (AMD EPYC).", "Together these used 60 vCPU-minutes."]}}